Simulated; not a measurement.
{"formula": "Y8GeAs3Te4", "space_group": "R-3m", "property": "optical response and colour of a metal", "method": {"name": "r²SCAN+rVV10", "program": "dft", "known_error": "In our tests on 21 metals, its reflectance near 633 nm missed the measured one by 4 percentage points in the median, but by 19 to 28 in copper, TiN and AuAl₂, and in an earlier test by 38 in VN."}, "notes": ["The spectrum is that of independent particles, without local fields or spin–orbit coupling. The free electrons' damping isn't calculated, but taken as 0.1 eV. The transitions between bands are smeared by 0.1 eV, and their lifetimes, which would smooth peaks and dips, are left out.", "A reflectance is a flat surface's at normal incidence, and the colour is that of its mirror reflection in daylight. They and ε are means over polarisations. The film is free-standing and has that mean ε, and the sunlight is AM1.5G. The sphere is far smaller than the wavelength, and a value for a range is a mean over photon energy.", "The lowest plasmon is taken as the first energy at which ε₁ rises through zero with an ε₂ under 2, or under 5 if that zero is sharp. The strongest peak of energy loss can lie far higher. Over 8 eV ε₁ often grazes zero, so the plasmon can be many eV wide, and another zero could have counted. Its energy hasn't been tested against measurement."], "structure": {"cell": {"a": 8.398, "c": 21.062}, "sites": [["Y", "6c", 0, 0, 0.2601], ["Y", "18h", 0.1653, 0.8347, 0.0732], ["Ge", "3a", 0, 0, 0], ["As", "9e", 0.5, 0, 0], ["Te", "3b", 0, 0, 0.5], ["Te", "9d", 0.5, 0, 0.5]], "relaxed_in": "r²SCAN+rVV10", "starting_structure": "a calculated one from the Alexandria database"}, "values": {"unscreened_plasma_energy_of_free_electrons_eV": 3.84, "least_unscreened_plasma_energy_over_polarisations_eV": 3.21, "polarisation_of_plasmon_and_onset": "across c", "lowest_plasmon_eV": 16.03, "interband_onset_eV": null, "reflectance_percent": {"450 nm": 32, "550 nm": 29, "633 nm": 29, "650 nm": 29}, "permittivity_at_633_nm": {"ε1": 6.6, "ε2": 6.6}, "interband_ε2": {"0.5 eV": 1.3, "0.75 eV": 0.97, "1 eV": 0.83, "1.25 eV": 3.9, "1.5 eV": 3.4, "2 eV": 6.3, "3 eV": 8.1, "5 eV": 10}, "colour_CIELAB": {"L*": 61, "a*": 2, "b*": -4, "C*": 5}, "sunlight_absorbed_by_an_opaque_piece_percent": 63, "daylight_through_a_10_nm_film_percent": 52, "width_of_hyperbolic_range_eV": 0.22, "absorption_of_a_small_sphere_in_water_um2_per_um3": {"400 to 700 nm": 11, "700 to 1350 nm": 12}, "mean_interband_ε2_from_800_to_2500_nm": 2.0}, "ground_state": {"method": "r²SCAN+rVV10", "program": "dft", "energy_above_hull_meV_per_atom": 3, "magnetic_order": "none"}, "notes_on_the_results": {"notes": ["The free electrons' plasma energy is 3.84 eV (4.1 across c and 3.2 along c). The plasmon is given for light polarised across c, where the crystal conducts best. That polarisation's ε₁ first rises through zero at 1.25 eV, but with an ε₂ of 2.4 that is too damped to count as a plasmon. With such a loss a zero counts only if its width is under a fifth of its energy, and this one's width is 0.26 eV, which depends on the assumed damping. The lowest zero that is sharp, or has little loss, is the plasmon at 16.03 eV. By axis, the lowest plasmons are: none under 8 eV (a zero at 1.25 eV is too damped) across c and 0.87 eV along c.", "Up to 8 eV, the mean ε₂ of the transitions between bands has a local peak of 11 at 4.8 eV. For light polarised across c, the ε₂ of the transitions between bands is already over 1 at 0.3 eV, the lowest energy that is looked at, so no onset is given. A clear window, in which it stays under 1 just above the plasmon, is looked for only where the plasmon lies under 5 eV.", "At 633 nm, depending on the polarisation, it reflects 28% across c and 32% along c, a contrast of 4 points.", "Between 0.5 and 5 eV, a small sphere of it in water absorbs with its most prominent peak at 1.10 eV, where its cross-section for each volume is 35 μm² per μm³ and ε is −3.6 + 2.3i for the polarisation that absorbs most. The sphere's plasmon needs ε₁ near −3.5 and a small ε₂.", "From 0.92 eV to 1.14 eV the crystal is hyperbolic: ε₁ is negative for one polarisation and positive for another, and in both larger in size than ε₂. The loss matters least at 0.99 eV, where ε is −7.5 + 2.7i across c and 4.6 + 1.6i along c. Its lower end is set by the positive ε₁, and just beyond it ε is 1.5 + 1.8i along c. Its upper end is set by the negative ε₁, and just beyond it ε is −2.1 + 2.4i across c."]}, "run_times": {"this_property": ["r²SCAN+rVV10 single point with independent-particle optics (16 atoms, 162 k-points, 81-point k-mesh for the optics, 264 bands, k·p interpolation between the k-points): 65 s on 16 vCPUs (AMD EPYC)."]}}